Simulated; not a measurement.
{"formula": "TlMnICl2", "space_group": "P2_1/m", "property": "electric field gradients and quadrupole couplings", "method": {"name": "r²SCAN+U+rVV10 (U = 1.7 eV on Mn)", "program": "dft", "known_error": "In our tests on 74 crystals, none a known magnet or with a U, 83 quadrupole couplings lay typically 10% from the measured ones, but small ones can be far off, and in four salts with nearly degenerate d orbitals Fe's Mössbauer splittings were mostly 1.6 to 3 times too large."}, "notes": ["The gradients are for atoms at rest. Vzz is the tensor's principal value of largest size. A coupling is the size of eQVzz/h, for the isotope's tabulated quadrupole moment Q (Stone, IAEA, INDC(NDS)-0833, 2021). A site's number counts its element's sites in the structure's order.", "Spin–orbit coupling is left out, which can move the gradients at and beside Tl and I. In our tests it moved some heavy elements' by next to nothing, and Bi's in Bi₂Se₃ by over half.", "We haven't compared a gradient at Tl with measurement, so the known error doesn't cover it.", "The gradients are those of the magnetic state, whose order, uneven filling of the orbitals or slight distortion can give a site a gradient or an asymmetry that the structure's symmetry forbids. Where it makes a site's atoms differ, the largest is given. An NQR line leaves out the hyperfine field of that order, which would split it.", "The remaining notes are on the crystal's structure and ground state.", "In our tests on five chlorides and bromides, the gap in r²SCAN with a U was up to 1.5 eV too narrow.", "With spin–orbit coupling a gap in r²SCAN+U+rVV10 is usually too narrow, so it needn't be nearer the real one than the gap without.", "r²SCAN+U+rVV10 can choose the wrong magnetic order, or give one to a crystal that really has none."], "caution": "Some of these results are doubtful; see the notes after them.", "values": {"sites": {"Tl": {"Vzz_1e21_V_per_m2": -3.24, "asymmetry": 1.0}, "Mn": {"Vzz_1e21_V_per_m2": -4.77, "asymmetry": 0.53, "isotope": "55Mn", "quadrupole_coupling_size_MHz": 38.0, "highest_NQR_line_MHz": 10.9}, "I": {"Vzz_1e21_V_per_m2": 19.1, "asymmetry": 0.69, "isotope": "127I", "quadrupole_coupling_size_MHz": 318, "highest_NQR_line_MHz": 88.6}, "Cl1": {"Vzz_1e21_V_per_m2": -6.03, "asymmetry": 0.5, "Vzz_axis": "at 88° to its shortest bond (to Mn)", "isotope": "35Cl", "quadrupole_coupling_size_MHz": 11.9, "highest_NQR_line_MHz": 6.2}, "Cl2": {"Vzz_1e21_V_per_m2": 5.99, "asymmetry": 0.29, "Vzz_axis": "towards a neighbouring Mn", "isotope": "35Cl", "quadrupole_coupling_size_MHz": 11.8, "highest_NQR_line_MHz": 6.0}}}, "structure": {"cell": {"a": 8.469, "b": 5.193, "c": 7.205, "beta": 92.75}, "sites": [["Tl", "2e", 0.1581, 0.25, 0.2693], ["Mn", "2e", 0.4478, 0.25, 0.8055], ["I", "2e", 0.1264, 0.25, 0.7542], ["Cl", "2e", 0.5342, 0.25, 0.1368], ["Cl", "2e", 0.656, 0.25, 0.6051]], "relaxed_in": "r²SCAN+U+rVV10 (U = 1.7 eV on Mn)", "starting_structure": "a calculated one from the Alexandria database"}, "ground_state": {"method": "r²SCAN+U+rVV10", "program": "dft", "energy_above_hull_meV_per_atom": 79, "magnetic_order": "antiferromagnetic"}, "notes_on_the_results": {"notes": ["By Löwdin's projections, Cl1's p orbital along the axis of Vzz holds 1.91 electrons, and the two across it 1.85 each on average; Cl2's p orbital along the axis of Vzz holds 1.81 electrons, and the two across it 1.88 each on average. These counts move charge from anions to cations, so they compare only between sites with like neighbours, and to about 0.03 electron. In our tests an imbalance of under 0.2 electron followed the gradient poorly.", "Where the asymmetry is near 1, Vzz's sign and axis say little.", "The remaining notes are on the crystal's structure and ground state.", "The crystal's relaxation moved far from the starting structure.", "In its magnetic order, a distortion shifts atoms by up to 0.01 Å, which is averaged out in the structure that is given."]}, "run_times": {"this_property": ["r²SCAN+U+rVV10 single point with electric field gradients (20 atoms, 72 k-points, spin-polarised): 62 s on 16 vCPUs (AMD EPYC).", "r²SCAN+U+rVV10 single point (20 atoms, 72 k-points, spin-polarised): 3.5 min on 16 vCPUs (Intel Xeon).", "Together these used 72 vCPU-minutes."]}}